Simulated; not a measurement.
{"formula": "Sr2Zn2As3", "space_group": "C2/m", "property": "surface energy and band edges", "of": {"face": "(1 1 1)", "termination": "Sr, with Zn at 0.32 Å beneath it as cut"}, "method": {"name": "r²SCAN on a slab, with HSE06 for the band edges that are marked so", "program": "dft", "known_error": "In our tests on ten faces, ionisation energies were on average 0.4 eV off in HSE06 and 0.8 in r²SCAN, and up to 1.1 and 1.7 too low (MgO), and seven faces' affinities 0.3 and 0.4 eV off on average, and up to 0.9 and 1.2; the surface energy is untested."}, "notes": ["The slab is bare and stoichiometric. A learned potential (PET-OMat) chose its cut and starting positions, from which r²SCAN relaxed it, with its middle held. A reconstruction may have been missed."], "caution": "The crystal's structure or ground state is in some doubt; see the notes after the results.", "values": {"surface_energy_J_per_m2": 0.57, "ionisation_energy_eV": 2.87, "electron_affinity_eV": 2.53, "ionisation_energy_hse06_eV": 3.04, "electron_affinity_hse06_eV": 2.39, "gap_at_face_eV": 0.34, "tensile_surface_stress_averaged_over_directions_N_per_m": 0.2, "outer_atoms_move_out_from_slab_middle_A": {"Sr": -0.32}}, "structure": {"cell": {"a": 16.28, "b": 4.28, "c": 11.967, "beta": 126.31}, "sites": [["Sr", "4i", 0.1069, 0, 0.4505], ["Sr", "4i", 0.2337, 0, 0.8369], ["Zn", "4i", 0.0879, 0, 0.1493], ["Zn", "4i", 0.4618, 0, 0.187], ["As", "4i", 0.109, 0, 0.9563], ["As", "4i", 0.3498, 0, 0.7059], ["As", "4i", 0.4252, 0, 0.3751]], "relaxed_in": "r²SCAN", "starting_structure": "a measured one from the Crystallography Open Database", "slab": {"atoms": 70, "thickness_A": 17.6, "surface_cell": {"a": 8.42, "b": 11.63, "gamma": 103.2}}}, "ground_state": {"method": "r²SCAN", "program": "dft", "energy_above_hull_meV_per_atom": 0, "magnetic_order": "none"}, "notes_on_the_results": {"notes": ["The cut breaks 10.5 Sr–As (3.12 to 3.31 Å) and 4.2 Zn–As (2.55 to 2.56 Å) bonds per nm², besides 1.0 Zn–Zn (3.18 Å) contacts, for the two new faces together.", "The remaining notes are on the crystal's structure and ground state.", "In r²SCAN, a gap as narrow as this crystal's is often half the real one, or less."]}, "run_times": {"this_property": ["The learned potential PET-OMat, first guess at the structure, which DFT may not use (14 atoms): 7 s on 4 vCPUs (Intel Xeon).", "The learned potential PET-OMat, screening and relaxations of candidate slabs, 3 runs (at most 128 atoms): from 41 s (1 face) to 4.7 min (16 faces) on 16 vCPUs (AMD EPYC), summing to 6.4 min.", "r²SCAN relaxation in a fixed cell (42 atoms, 6 k-points, cell with vacuum, 5 steps): 3.5 min on 4 vCPUs (Intel Xeon Platinum 8375C).", "r²SCAN relaxation in a fixed cell, 6 runs (cell with vacuum): from 33 s (28 atoms, 18 k-points, 5 steps) to 3.4 min (70 atoms, 4 k-points, 10 steps) on 16 vCPUs (AMD EPYC), summing to 11 min.", "r²SCAN single point (42 atoms, 12 k-points, cell with vacuum): 3 s on one H100 GPU.", "r²SCAN single point (14 atoms, 120 k-points): 39 s on 4 vCPUs (Intel Xeon 6975P-C).", "r²SCAN single point, 10 runs: from 9 s (28 atoms, 15 k-points, cell with vacuum) to 2.5 min (112 atoms, 9 k-points, cell with vacuum) on 16 vCPUs (AMD EPYC), summing to 11 min.", "r²SCAN single point with band energies, 2 runs (cell with vacuum): 2.5 min (70 atoms, 12 k-points, bands at 17 k-points) and 5.6 min (112 atoms, 9 k-points, bands at 14 k-points) on 16 vCPUs (AMD EPYC).", "r²SCAN single point with band energies, 2 runs (14 atoms, bands at 1 k-point): 19 s (81 k-points) and 22 s (54 k-points) on 4 vCPUs (AMD EPYC).", "HSE06 single point with band energies (14 atoms, 54 k-points, bands at 6 k-points): 54 s on 16 vCPUs (AMD EPYC).", "HSE06 single point, 2 runs (4 k-points, cell with vacuum): 28 min (42 atoms) and 65 min (70 atoms) on 32 vCPUs (AMD EPYC).", "HSE06 single point (28 atoms, 15 k-points, cell with vacuum): 50 min on 16 vCPUs (AMD EPYC).", "Together these used 73 vCPU-hours and 3 s of an H100.", "These runs were for 3 cuts of its faces together."]}}